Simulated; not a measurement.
{"formula": "CdIrF6", "space_group": "R-3", "property": "refractive index and optical absorption", "method": {"name": "r²SCAN by independent particles, moved to HSE06's gap, without excitons, local fields, phonons or spin–orbit coupling", "program": "dft", "known_error": "We have no test on magnets, and in our tests on 54 other crystals with direct gaps over 1.2 eV, it missed the refractive index measured below the gap by 3% on average."}, "notes": ["Spin–orbit coupling, which is left out, may change the gap and this spectrum.", "The onsets share the error of HSE06's gap. In our one test on a magnet of a 4d or 5d metal HSE06's gap was about 2 eV wider than the measured one, and in 44 magnetic insulators of 3d metals it missed by 0.7 eV on average.", "The remaining notes are on the crystal's structure and ground state.", "The magnetic orders were compared without spin–orbit coupling, which is strong on Ir, and can change which is lowest.", "r²SCAN can choose the wrong magnetic order, or give one to a crystal that really has none."], "caution": "Some of these results are doubtful; see the notes after them.", "values": {"refractive_index_at_long_wavelengths": 1.67, "electronic_permittivity": 2.79, "refractive_index_at_589_nm": 1.83, "refractive_index_at_589_nm_by_polarisation": {"across c": 1.74, "along c": 2.0}, "birefringence_at_long_wavelengths": 0.037, "birefringence_at_589_nm": 0.256, "abbe_number": null, "onset_of_direct_absorption_at_1_per_μm_eV": 2.11, "onset_above_band_gap_eV": 0.03, "onset_of_direct_absorption_at_10_per_μm_eV": 5.22, "direct_absorption_at_589_nm_per_μm": 0.8, "efficiency_of_an_ideal_solar_cell_0.5_μm_thick_by_direct_absorption_percent": 9.2}, "structure": {"cell": {"a": 5.143, "c": 14.626}, "sites": [["Cd", "3a", 0, 0, 0], ["Ir", "3b", 0, 0, 0.5], ["F", "18f", -0.0081, 0.3008, 0.5784]], "relaxed_in": "r²SCAN", "starting_structure": "a calculated one, made by putting other elements into a structure from the Materials Project or the Crystallography Open Database and relaxing it with the learned potential PET-OMat"}, "ground_state": {"method": "r²SCAN", "program": "dft", "energy_above_hull_meV_per_atom": 0, "magnetic_order": "ferromagnetic", "kind_of_order_is_decided_in_this_method": false}, "notes_on_the_results": {"notes": ["Every transition is moved up by 1.61 eV, which makes the least direct gap 2.08 eV, as in HSE06. That is also its band gap.", "The transition across r²SCAN's least direct gap, at Γ, is forbidden or nearly so: its Kane energy 2|p|²/m is under 0.01 eV. No transition at that point up to 3.0 eV higher has a mean Kane energy of 1 eV.", "The polarisations' onsets lie close together: their spread, from where one reaches 1 per μm to where all do, is 0.05 eV.", "Up to 9 eV, the mean ε₂, smoothed by 0.1 eV, has peaks of 0.52 at 2.3 eV and 2.2 at 5.9 eV.", "Light of 589 nm lies above the direct gap, so the index there is the real part of a complex one, which we haven't tested and which can change fast with the wavelength. The mean index doesn't rise from 656 nm to 486, where it is 1.73 and 1.62, so it has no Abbe number.", "Sunlight (AM1.5G) offers 12.8 mA/cm² above the band gap of 2.08 eV, of which a film 500 nm thick on a mirror, with no reflection at its front, absorbs 5.7. With only the radiative loss of a perfect absorber with that gap, a film's efficiency would be 9.2%. That is as uncertain as the absorption near the edge.", "The shift exceeds the gap that it corrects, so the strength of the absorption near the edge is uncertain. Where that absorption is strong, the index is uncertain too, even at long wavelengths. In a magnet one shift for all transitions is crude, and those within an ion's own shell, which colour many such crystals, are missing. If p, d or f levels of Ir form a band edge, spin–orbit coupling mixes them, which can brighten a weak or forbidden transition, though not one that parity forbids.", "The remaining notes are on the crystal's structure and ground state.", "The magnetic order is undecided, since the lowest states are too close to rank with confidence.", "The gap depends on the order: in r²SCAN and on the same k-points, another state, with opposed spins and no net moment, has a gap that is 0.09 eV wider.", "Without a U, the gap in r²SCAN of a compound with moments on an open d shell can be several times too narrow.", "Spin–orbit coupling takes the ground state's largest spin moment from 0.52 to 0.31 μB."]}, "run_times": {"this_property": ["HSE06 single point (8 atoms, 4×4×4 k-mesh, spin-polarised): 10 s on 16 vCPUs (AMD EPYC).", "r²SCAN single point with independent-particle optics (8 atoms, 392 k-points, 70 bands, k·p interpolation between the k-points, spin-polarised): 49 s on 4 vCPUs (AMD EPYC).", "r²SCAN single point with independent-particle optics (8 atoms, 392 k-points, 1 k-point for the optics, 15 empty bands, spin-polarised): 33 s on 4 vCPUs (AMD EPYC).", "Together these used 8.1 vCPU-minutes."]}}